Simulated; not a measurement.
{"formula": "MgIn2(BO3)2", "space_group": "P-1", "property": "electric field gradients and quadrupole couplings", "method": {"name": "r²SCAN", "program": "dft", "known_error": "In our tests on 74 crystals, 83 quadrupole couplings of various elements lay typically 10% from the measured ones, and within 25% four times in five, though small ones can be far off."}, "notes": ["The gradients are for atoms at rest. Vzz is the tensor's principal value of largest size. A coupling is the size of eQVzz/h, for the isotope's tabulated quadrupole moment Q (Stone, IAEA, INDC(NDS)-0833, 2021). A site's number counts its element's sites in the structure's order.", "Spin–orbit coupling is left out, which can move the gradients at and beside In. In our tests it moved some heavy elements' by next to nothing, and Bi's in Bi₂Se₃ by over half.", "The remaining notes are on the crystal's structure and ground state.", "The gap in r²SCAN is typically 20 to 30% too narrow, by our tests."], "caution": "Some of these results are doubtful; see the notes after them.", "values": {"sites": {"Mg": {"Vzz_1e21_V_per_m2": 0.89, "asymmetry": 0.3, "isotope": "25Mg", "quadrupole_coupling_size_MHz": 4.27, "highest_NQR_line_MHz": 1.26}, "In": {"Vzz_1e21_V_per_m2": -21.9, "asymmetry": 0.54, "Vzz_axis": "towards a neighbouring O", "isotope": "115In", "quadrupole_coupling_size_MHz": 410, "highest_NQR_line_MHz": 66.6}, "B": {"Vzz_1e21_V_per_m2": 2.65, "asymmetry": 0.3, "isotope": "11B", "quadrupole_coupling_size_MHz": 2.6, "highest_NQR_line_MHz": 1.32}, "O1": {"Vzz_1e21_V_per_m2": 4.87, "asymmetry": 0.68, "isotope": "17O", "quadrupole_coupling_size_MHz": 3.01, "highest_NQR_line_MHz": 0.84}, "O2": {"Vzz_1e21_V_per_m2": 4.65, "asymmetry": 0.95, "isotope": "17O", "quadrupole_coupling_size_MHz": 2.88, "highest_NQR_line_MHz": 0.768}, "O3": {"Vzz_1e21_V_per_m2": -6.72, "asymmetry": 0.65, "isotope": "17O", "quadrupole_coupling_size_MHz": 4.16, "highest_NQR_line_MHz": 1.17}}}, "structure": {"cell": {"a": 5.047, "b": 5.239, "c": 6.018, "alpha": 65.94, "beta": 75.77, "gamma": 65.25}, "sites": [["Mg", "1a", 0, 0, 0], ["In", "2i", 0.2614, 0.6489, 0.6077], ["B", "2i", 0.2914, 0.2612, 0.216], ["O", "2i", 0.0895, 0.5386, 0.2183], ["O", "2i", 0.1544, 0.0554, 0.2628], ["O", "2i", 0.4127, 0.8261, 0.807]], "relaxed_in": "r²SCAN", "starting_structure": "a calculated one from the Alexandria database"}, "ground_state": {"method": "r²SCAN", "program": "dft", "energy_above_hull_meV_per_atom": 104, "magnetic_order": "none"}, "notes_on_the_results": {"notes": ["By Löwdin's projections, In's p orbital along the axis of Vzz holds 0.58 electrons, and the two across it 0.32 each on average. These counts move charge from anions to cations, so they compare only between sites with like neighbours, and to about 0.03 electron. In our tests such counts followed large changes of a gradient, but not always those of about 10%.", "Where the asymmetry is near 1, Vzz's sign and axis say little."]}, "run_times": {"this_property": ["r²SCAN single point with electric field gradients (11 atoms, 294 k-points): 6 s on 16 vCPUs (AMD EPYC).", "r²SCAN single point (11 atoms, 294 k-points): 9 s on 16 vCPUs (AMD EPYC).", "Together these used 4.0 vCPU-minutes."]}}